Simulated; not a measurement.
{"formula": "CsEuBi", "space_group": "P4/nmm", "property": "band gap and magnetic moments under pressure", "method": {"name": "r²SCAN+rVV10, from cells of slightly less and more volume with the shape and atoms relaxed, at 0 K", "program": "dft", "known_error": "In our tests of r²SCAN on nine mostly stiff crystals without moments, the gap's dE/d ln V was on average 1.0 eV from the measured one and its dE/dP 7 meV per GPa, though a soft crystal's error per GPa can be many times that, and those tests say nothing of a magnet's slopes."}, "notes": ["The remaining notes are on the crystal's structure and ground state.", "r²SCAN can make the volume of a compound of divalent Eu 5% too small.", "r²SCAN puts europium's filled 4f states too high, so the real gap may be much wider than r²SCAN's.", "The ground state's two gaps alone don't show whether spin–orbit coupling has inverted the bands.", "With spin–orbit coupling a gap in r²SCAN+rVV10 is usually too narrow, unless the bands are inverted, so it needn't be nearer the real one than the gap without.", "r²SCAN+rVV10 can choose the wrong magnetic order, or give one to a crystal that really has none."], "caution": "Some of these results are doubtful; see the notes after them.", "values": {"gap_slope_with_pressure_meV_per_GPa": 166, "gap_slope_with_log_volume_eV": -2.68, "least_direct_gap_slope_with_log_volume_eV": -2.48, "log_moment_slope_with_log_volume": 0.0, "hydrostatic_bulk_modulus_GPa": 16.2}, "structure": {"origin_choice": 2, "cell": {"a": 5.618, "c": 8.958}, "sites": [["Cs", "2c", 0.25, 0.25, 0.3667], ["Eu", "2a", 0.75, 0.25, 0], ["Bi", "2c", 0.25, 0.25, 0.8015]], "relaxed_in": "r²SCAN+rVV10", "starting_structure": "a calculated one from the Alexandria database"}, "ground_state": {"method": "r²SCAN+rVV10", "program": "dft", "energy_above_hull_meV_per_atom": 0, "band_gap_eV": 0.37, "band_gap_with_spin_orbit_eV": 0.17, "magnetic_order": "ferromagnetic", "kind_of_order_is_decided_in_this_method": false}, "notes_on_the_results": {"notes": ["With 1% less and more volume (steps of 0.01 in ln V), and the shape and atoms relaxed, in the same magnetic order, the pressure changes by +0.16 and −0.16 GPa, which is a bulk modulus of 16.2 GPa. Each 1% of volume changes a by 0.36% and c by 0.28%.", "The r²SCAN+rVV10 gap changes by +27 meV when squeezed and by −26 meV when stretched, so dE/d ln V is −2.68 eV and dE/dP is 165.9 meV per GPa.", "The least direct gap changes by +25 meV when squeezed and by −24 meV when stretched, so its dE/d ln V is −2.48 eV and its dE/dP is 153.3 meV per GPa.", "The integral of the spin density's size, which is 2.43 μB per atom, changes by 0.00% when squeezed and by 0.00% when stretched, so d ln m/d ln V is 0.00. The net moment doesn't change.", "Spin–orbit coupling more than halves the gap in r²SCAN+rVV10, so these values, which leave it out, may be far off.", "The remaining notes are on the crystal's structure and ground state.", "The magnetic order is undecided, since the lowest states are too close to rank with confidence."]}, "run_times": {"this_property": ["r²SCAN+rVV10 relaxation in a fixed cell, 5 runs (6 atoms, 150 k-points, spin-polarised): from 11 s to 33 s (both of those: 1 step) on 16 vCPUs (Intel Xeon), summing to 1.8 min.", "r²SCAN+rVV10 single point with band energies, 3 runs (6 atoms, 150 k-points, bands at 17 k-points, spin-polarised): 31 to 57 s each on 4 vCPUs (Intel Xeon), summing to 2.4 min.", "Together these used 38 vCPU-minutes."]}}